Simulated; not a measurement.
{"formula": "NbV3Se2S6", "space_group": "Pmm2", "property": "band gap", "method": {"name": "HSE06, without phonons or spin–orbit coupling", "program": "dft", "known_error": "In our tests on 44 magnetic insulators of 3d metals, HSE06 missed the measured gap, mostly an edge of absorption, by 0.7 eV on average, and was usually too wide."}, "notes": ["The least direct gap is taken within one spin.", "HSE06's band edges were sought on its k-mesh, at points where the ground state's bands lie at or near their edges, and where its own levels pointed to a narrower gap. So a place that symmetry doesn't fix is usually taken from those bands, and is only rough.", "HSE06 can open a false gap in a magnetic chalcogenide, pnictide or intermetallic compound of V, Cr, Fe, Co or Ni that is really a metal, or make a real gap far too wide: in one of our tests three times the measured one.", "Coordinates of k are in the reciprocal axes of the conventional cell.", "The remaining notes are on the crystal's structure and ground state.", "r²SCAN+rVV10 can give a metal moments that are too large, or that the real one lacks, and can choose the wrong order."], "caution": "The crystal's structure or ground state is in some doubt; see the notes after the results.", "structure": {"cell": {"a": 3.264, "b": 12.424, "c": 5.642}, "sites": [["Nb", "1a", 0, 0, 0], ["V", "1b", 0, 0.5, 0.3429], ["V", "1c", 0.5, 0, 0.4992], ["V", "1d", 0.5, 0.5, 0.8271], ["Se", "2g", 0, 0.3723, 0.0021], ["S", "2g", 0, 0.1213, 0.3411], ["S", "2h", 0.5, 0.1247, 0.8239], ["S", "2h", 0.5, 0.3815, 0.5014]], "relaxed_in": "r²SCAN+rVV10", "starting_structure": "a calculated one, made by putting other elements into a structure from the Materials Project or the Crystallography Open Database and relaxing it with the learned potential PET-OMat"}, "values": {"band_gap_eV": 0.58, "gap_type": "indirect", "valence_top_at": "zone-boundary point k = (0, 0.5, 0)", "conduction_bottom_at": "near k = (0, 0, 0.25)", "least_direct_gap_eV": 0.64, "least_direct_gap_at": "zone-boundary point k = (0, 0.5, 0)"}, "ground_state": {"method": "r²SCAN+rVV10", "program": "dft", "energy_above_hull_meV_per_atom": 57, "band_gap_eV": 0.0, "magnetic_order": "ferrimagnetic", "kind_of_order_is_decided_in_this_method": false}, "notes_on_the_results": {"notes": ["Both edges belong to the spin of the positive moments.", "The structure was relaxed as a metal's, since r²SCAN+rVV10 leaves it no gap.", "The remaining notes are on the crystal's structure and ground state.", "The magnetic order is undecided, since the lowest states are too close to rank with confidence.", "The ground state's bands, in r²SCAN+rVV10, touch or overlap only slightly, and that functional can close a real gap."]}, "run_times": {"this_property": ["HSE06 single point with band energies, 3 runs (12 atoms, 64 k-points, spin-polarised): from 73 s to 76 s (both of those: bands at 3 k-points) on 16 vCPUs (AMD EPYC), summing to 3.7 min.", "PBEsol+U single point, 5 runs (12 atoms, 18 k-points, spin-polarised): 7 to 18 s each on 4 vCPUs (AMD EPYC), summing to 66 s.", "PBEsol+U search for the lowest filling of the orbitals (12 atoms, 18 k-points, spin-polarised, light settings): 2.0 min on 4 vCPUs (AMD EPYC).", "Together these used 72 vCPU-minutes."]}}